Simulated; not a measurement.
{"formula": "Sb", "space_group": "R-3m", "property": "relaxed structure and ground state", "method": {"name": "PBE+D3", "program": "dft", "in_general": "The crystal is relaxed with density functional theory in a plane-wave PAW code, using PBE+D3, with spin. That is PBE, a GGA functional, with the D3(BJ) correction for dispersion forces. DFT starts from a learned potential's guess (PET-MAD or PET-OMat) where that lies near the starting structure, and from the starting structure too where the guess goes far. A few collinear magnetic orders are tried wherever a moment survives, and the relaxation keeps the starting symmetry unless such an order lowers it. All this is at 0 K, for perfectly ordered crystals, without zero-point energy, spin–orbit coupling or a Hubbard U."}, "values": {"volume_Å3_per_atom": 29.74, "density_g_per_cm3": 6.8, "formation_energy_eV_per_atom": 0.0, "band_gap_eV": 0.0, "magnetic_order": "none"}, "structure": {"cell": {"a": 4.322, "c": 11.03}, "sites": [["Sb", "6c", 0, 0, 0.2364]], "relaxed_in": "PBE+D3", "starting_structure": "a measured one from the Crystallography Open Database", "before_relaxation": {"space_group": "R-3m", "cell": {"a": 4.308, "c": 11.274}, "sites": [["Sb", "6c", 0, 0, 0.2335]]}}, "measured": ["Measured at 299 K: a = 4.308 Å and c = 11.274 Å (Schiferl and Barrett, Journal of Applied Crystallography, 1969; COD 9009655). The relaxed volume is 1.5% smaller. In the measured cell, the relaxed fractional coordinates put every atom within 0.04 Å of its measured place."], "notes_on_the_results": {"notes": ["Relaxed Sb: space group R-3m, 2 atoms in the primitive cell, 29.74 Å³ per atom, 6.80 g/cm³", "Neighbours: Sb has 6 Sb (3 at 2.93 and 3 at 3.29 Å) [octahedron, uneven bonds, angles 82 to 95°].", "Formation energy: 0.000 eV per atom, from rhombohedral Sb (space group R-3m).", "Magnetism: no moments survive from a start with parallel spins.", "Band gap (PBE+D3): none, as the valence and conduction bands overlap, by at least 0.36 eV. The density of states at the Fermi level, averaged over about 0.1 eV, is 0.10 per eV per atom."]}, "run_times": {"this_calculation": ["PBE+D3 single point (2 atoms, 162 k-points, spin-polarised): 3 s on 4 vCPUs (Intel Xeon).", "PBE+D3 relaxation, 4 runs (2 atoms): from 7 s (7×7×7 k-mesh, 6 steps) to 31 s (15×15×15 k-mesh, 6 steps) on 4 vCPUs (Intel Xeon), summing to 60 s.", "PBE+D3 single point with band energies, 4 runs (2 atoms, 9×9×9 k-mesh): from 2 s (bands at 57 k-points) to 13 s (bands at 1,315 k-points) on 4 vCPUs (Intel Xeon), summing to 23 s.", "s-dftd3, D3 dispersion energies at several volumes (2 atoms): 1 s on 4 vCPUs (Intel Xeon).", "Together these used 5.8 vCPU-minutes."]}}